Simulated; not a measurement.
{"reaction": "Ga(OH)2 → Ga(OH) + OH", "what": "Loss of OH from dihydroxogallium as a radical, in the gas", "ligands": {"OH": "hydroxo"}, "about": "Each species is calculated as one uncharged molecule in vacuum, in its lowest form found, whatever its form in a real solid, liquid or vapour. Molecules are chosen to fill series, and some have never been made.", "series": ["Loss of OH from M(OH)2 as a radical, in the gas", "Loss of X from GaX2 as a radical, in the gas", "Loss of OH from Ga(OH)ₙ as a radical, in the gas"], "method": {"program": "The DFT code, in Gaussian basis sets, with all electrons and scalar relativity (X2C).", "structures": "Shapes, conformers and spins were searched with the learned potential OrbMol-v2. The lowest few of each spin were then relaxed in PBE0-D3(BJ), which also gave the harmonic vibrations. That used x2c-TZVPPall on C and H, and the energies' basis on other atoms.", "energies": "Single points on those structures, each with a search for lower electronic states, in x2c-TZVPPall (quadruple zeta from K on) with added diffuse functions, and with no counterpoise correction. Open shells are unrestricted, and so is a singlet where that lowers it. Each species has the spin that is lowest in ωB97M-V, which is the main method. ωB97M(2) is a double hybrid.", "CCSD(T)": "On restricted Hartree–Fock orbitals, in x2c-TZVPPall, plus MP2's change on going to x2c-QZVPPall with added diffuse functions. Hf to Hg instead have cc-pwCVTZ-PP and cc-pwCVQZ-PP, with core potentials. The valence is correlated, with any shells just under it, and the rest is frozen. It isn't extrapolated to a complete basis.", "thermal_terms": "An ideal gas at 1 bar, of rigid rotors with PBE0-D3(BJ)'s unscaled harmonic vibrations. The entropy of modes under about 100 cm⁻¹ is damped by Grimme's formula. Only one conformer counts, so entropies and free energies of floppy molecules are rough. All the methods share these terms, and the spin–orbit shift.", "charges_and_bond_orders": "Intrinsic charges and spin populations come from the DFT code's own form of intrinsic atomic orbitals, and bond orders are Wiberg–Mayer indices in similar orbitals.", "spin_orbit_coupling": "Only degenerate radicals' first-order lowering is counted, from their PBE0 orbitals, or for a free atom from the DFT code's built-in PBE atom."}, "check_against_measurements": "This reaction counts as unchecked, as the check had too few cases like it. On 36 measured main-group bond enthalpies (nearly all to H, halogens or alkyls, and none of them to Ga or In), ωB97M-V is off by a mean of 10 kJ/mol (3.1%), and passes the marks that were set beforehand.", "check_of_the_search": "Of 139 random reactions that were searched again, with 2.5 times the effort and other random starts, 0 of 263 species and 2 of 32 saddles came out over 4 kJ/mol lower. The largest fall in a barrier was 41 kJ/mol (13%). The reaction enthalpies moved by a mean of 0.1 kJ/mol (0.04%). That leaves out 1 whose repeat hadn't ended.", "products_less_reactants": {"enthalpy_at_298_K_kJ_per_mol": {"ωB97M-V": 203.9, "PBE0-D3(BJ)": 212.2, "r²SCAN-D4": 225.7, "ωB97M(2)": 213.0, "CCSD(T)": 203.5}, "agreement": "The 5 values agree on its sign. They span 22 kJ/mol, or 11% of ωB97M-V's.", "its_parts_kJ_per_mol": {"ωB97M-V electronic energy": 215.8, "spin–orbit shift": -0.8, "PBE0-D3(BJ) zero-point energy": -16.5, "heating to 298 K": 5.4}, "PBE0-D3(BJ)_entropy_at_298_K_J_per_mol_K": 139, "ωB97M-V_Gibbs_energy_at_1_bar_kJ_per_mol": {"298 K": 163, "500 K": 134, "700 K": 107}, "D3(BJ)_dispersion's_part_of_PBE0's_value_kJ_per_mol": 2.0}, "the_broken_bond_in_PBE0-D3(BJ)": {"ligand": "OH", "distances_Å": {"Ga–O": 1.79}, "bond_order": 0.94, "relaxed_force_constant_N_per_m": 332, "ligand's_intrinsic_charge_e": -0.41, "ligand's_Bader_charge_e": -0.6, "electronic_energy_to_part_the_unrelaxed_fragments_kJ_per_mol": 227, "their_relaxation_afterwards_kJ_per_mol": {"the rest": -3, "the ligand": 0}}, "ceilings_on_the_rate": {"method": "A rough ceiling, as no path was searched: the equilibrium constant, times the rate at which the two products would rejoin if every collision of hard spheres 5 Å across did so, and at most kT/h. A barrier to rejoining, a change of spin or the need to line up makes the real rate lower, perhaps by powers of ten. It's the forward rate alone, in the high-pressure limit, so a small molecule at a reactor's pressure can be far slower, and a surface far faster. The rates aren't checked against measurements, and an error of 10 kJ/mol changes one 8-fold at 300 °C. The methods share their entropies, whose error can be tenfold too, and isn't in the spread.", "200 °C": {"log10_of_the_rate_per_s": {"ωB97M-V": -5.2, "PBE0-D3(BJ)": -6.2, "r²SCAN-D4": -7.6, "ωB97M(2)": -6.2, "CCSD(T)": -5.2}, "spread_across_methods_in_powers_of_ten": 2.5, "in_ωB97M-V": {"set_by": "the products' parting", "ΔH_kJ_per_mol": 204, "log10_of_the_prefactor_of_exp(−ΔH/RT)_per_s": 17.3}}, "300 °C": {"log10_of_the_rate_per_s": {"ωB97M-V": -1.4, "PBE0-D3(BJ)": -2.1, "r²SCAN-D4": -3.3, "ωB97M(2)": -2.2, "CCSD(T)": -1.3}, "spread_across_methods_in_powers_of_ten": 2.0, "in_ωB97M-V": {"set_by": "the products' parting", "ΔH_kJ_per_mol": 204, "log10_of_the_prefactor_of_exp(−ΔH/RT)_per_s": 17.2}}, "400 °C": {"log10_of_the_rate_per_s": {"ωB97M-V": 1.4, "PBE0-D3(BJ)": 0.7, "r²SCAN-D4": -0.3, "ωB97M(2)": 0.7, "CCSD(T)": 1.4}, "spread_across_methods_in_powers_of_ten": 1.7, "in_ωB97M-V": {"set_by": "the products' parting", "ΔH_kJ_per_mol": 203, "log10_of_the_prefactor_of_exp(−ΔH/RT)_per_s": 17.1}}}, "species": [{"species": "Ga(OH)2", "name": "dihydroxogallium", "formula": "H2GaO2", "spin": "doublet", "⟨S²⟩_in_ωB97M-V": 0.755, "starts_relaxed": {"by the learned potential": 32, "by DFT, until clearly higher": 4}, "in_PBE0-D3(BJ)": {"bonds_to_the_centre": [{"ligand": "OH", "count": 2, "distances_Å": {"Ga–O": 1.79}, "bond_order": 0.94, "relaxed_force_constant_N_per_m": 332, "ligand's_intrinsic_charge_e": -0.41}], "angles_degrees": {"O–Ga–O": [113]}, "centre's_charge_e": {"intrinsic": 0.83, "Bader": 1.21}, "centre's_intrinsic_spin_population": 0.69, "dipole_moment_D": 2.9, "highest_filled_level_eV": -6.47, "orbital_gap_eV": 3.18, "zero_point_energy_kJ_per_mol": 69.0, "entropy_at_298_K_J_per_mol_K": 292, "strongest_harmonic_infrared_bands_[cm⁻¹,km/mol]": [[324, 149], [670, 166], [788, 53], [841, 121], [3910, 160]], "atoms_Å": "Ga 0.000 0.000 0.000; O 0.129 1.344 -1.174; H 1.022 1.514 -1.477; O -1.677 -0.298 0.550; H -1.759 -1.017 1.179"}}, {"species": "Ga(OH)", "name": "hydroxogallium", "formula": "HGaO", "spin": "singlet", "spins_tried": ["singlet", "triplet"], "starts_relaxed": {"by the learned potential": 14, "by DFT, until clearly higher": 6}, "in_PBE0-D3(BJ)": {"bonds_to_the_centre": [{"ligand": "OH", "count": 1, "distances_Å": {"Ga–O": 1.805}, "bond_order": 0.97, "relaxed_force_constant_N_per_m": 294, "ligand's_intrinsic_charge_e": -0.48}], "centre's_charge_e": {"intrinsic": 0.48, "Bader": 0.7}, "dipole_moment_D": 1.39, "highest_filled_level_eV": -7.16, "orbital_gap_eV": 5.98, "zero_point_energy_kJ_per_mol": 30.0, "entropy_at_298_K_J_per_mol_K": 247, "strongest_harmonic_infrared_bands_[cm⁻¹,km/mol]": [[463, 93], [633, 120], [3922, 51]], "atoms_Å": "Ga 0.000 0.000 0.000; O -0.190 -1.618 -0.779; H 0.450 -2.329 -0.811"}}, {"species": "OH", "name": "hydroxyl radical", "formula": "HO", "smiles": "[OH]", "spin": "doublet", "⟨S²⟩_in_ωB97M-V": 0.753}], "run_times": ["search over shapes, conformers and spins, with the learned potential OrbMol-v2, 3 runs (2 to 5 atoms): 12 to 24 s each on 4 vCPUs (AMD EPYC, Intel Xeon).", "PBE0-D3(BJ) relaxations and vibrations, in the DFT code, 3 runs (2 to 5 atoms): 5 to 188 s each on 4 vCPUs (AMD EPYC).", "single points in four functionals, with PBE0's charges and bond orders, in the DFT code, 3 runs (2 to 5 atoms): 8 to 34 s each on 4 vCPUs (AMD EPYC).", "CCSD(T) in a triple-zeta basis, and MP2 in a quadruple-zeta one, in the DFT code (5 atoms): 23 s on 8 vCPUs (AMD EPYC).", "CCSD(T) in a triple-zeta basis, and MP2 in a quadruple-zeta one, in the DFT code, 2 runs (2 to 3 atoms): 3 to 7 s each on 4 vCPUs (AMD EPYC).", "PBE0-D3(BJ) single points of the two unrelaxed fragments, in the DFT code (3 atoms): 8 s on 4 vCPUs (AMD EPYC)."]}